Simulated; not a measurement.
{"formula": "Ca2CoFeO6", "space_group": "P-1", "property": "electric field gradients and quadrupole couplings", "method": {"name": "r²SCAN+U (U = 2.3 eV on Co and 2.5 eV on Fe)", "program": "dft", "known_error": "In our tests on 74 crystals, none a known magnet or with a U, 83 quadrupole couplings lay typically 10% from the measured ones, but small ones can be far off, and in four salts with nearly degenerate d orbitals Fe's Mössbauer splittings were mostly 1.6 to 3 times too large."}, "notes": ["The gradients are for atoms at rest. Vzz is the tensor's principal value of largest size. A coupling is the size of eQVzz/h, for the isotope's tabulated quadrupole moment Q (Stone, IAEA, INDC(NDS)-0833, 2021). A site's number counts its element's sites in the structure's order.", "The gradients are those of the magnetic state, whose order, uneven filling of the orbitals or slight distortion can give a site a gradient or an asymmetry that the structure's symmetry forbids. Where it makes a site's atoms differ, the largest is given. An NQR line leaves out the hyperfine field of that order, which would split it.", "The remaining notes are on the crystal's structure and ground state.", "r²SCAN+U can choose the wrong magnetic order, or give one to a crystal that really has none."], "caution": "Some of these results are doubtful; see the notes after them.", "structure": {"cell": {"a": 5.254, "b": 5.286, "c": 5.315, "alpha": 119.42, "beta": 90.86, "gamma": 118.76}, "sites": [["Ca", "2i", 0.2574, 0.5081, 0.7584], ["Co", "1a", 0, 0, 0], ["Fe", "1f", 0.5, 0, 0.5], ["O", "2i", 0.1822, 0.9254, 0.6655], ["O", "2i", 0.2896, 0.0078, 0.2065], ["O", "2i", 0.2957, 0.5172, 0.214]], "relaxed_in": "r²SCAN+U (U = 2.3 eV on Co and 2.5 eV on Fe)", "starting_structure": "a calculated one from the Alexandria database"}, "values": {"sites": {"Ca": {"Vzz_1e21_V_per_m2": -2.21, "asymmetry": 0.48, "isotope": "43Ca", "quadrupole_coupling_size_MHz": 2.18, "highest_NQR_line_MHz": 0.456}, "Co": {"Vzz_1e21_V_per_m2": 13.5, "asymmetry": 0.05, "Vzz_axis": "towards a neighbouring O", "isotope": "59Co", "quadrupole_coupling_size_MHz": 137, "highest_NQR_line_MHz": 29.4}, "Fe": {"Vzz_1e21_V_per_m2": 3.02, "asymmetry": 0.1}, "O1": {"Vzz_1e21_V_per_m2": 11.9, "asymmetry": 0.18, "isotope": "17O", "quadrupole_coupling_size_MHz": 7.38, "highest_NQR_line_MHz": 2.2}, "O2": {"Vzz_1e21_V_per_m2": 11.2, "asymmetry": 0.03, "isotope": "17O", "quadrupole_coupling_size_MHz": 6.93, "highest_NQR_line_MHz": 2.08}, "O3": {"Vzz_1e21_V_per_m2": 12.1, "asymmetry": 0.13, "isotope": "17O", "quadrupole_coupling_size_MHz": 7.47, "highest_NQR_line_MHz": 2.23}}}, "ground_state": {"method": "r²SCAN+U", "program": "dft", "energy_above_hull_meV_per_atom": 62, "magnetic_order": "ferromagnetic", "kind_of_order_is_decided_in_this_method": false}, "notes_on_the_results": {"notes": ["By Löwdin's projections, Co's d orbitals hold 6.90 electrons, and dxy + dx²−y² − (dxz + dyz)/2 − dz² is +0.66, with z along the axis of Vzz. These counts move charge from anions to cations, so they compare only between sites with like neighbours, and to about 0.03 electron. A positive imbalance makes Vzz more positive, but uneven p orbitals, which aren't counted, often outweigh it.", "At Ca, Fe, O1, O2 and O3, a coarser mesh of k-points may change the gradient by up to a quarter, or by 0.04 × 10²¹ V/m² where it is small.", "The remaining notes are on the crystal's structure and ground state.", "The magnetic order is undecided, since the lowest states are too close to rank with confidence.", "The electrons with a U may settle in several states, and this is the lowest that a search found in this cell.", "The crystal comes out as a metal with its U, which suits insulators: a U favours moments, and an order of charges or orbitals that would open a gap can be missed."]}, "run_times": {"this_property": ["r²SCAN+U single point with electric field gradients, 2 runs (10 atoms, spin-polarised): 2.2 min (12×12×12 k-mesh) and 4.7 min (3,840 k-points) on 16 vCPUs (AMD EPYC).", "r²SCAN+U single point (10 atoms, 1,440 k-points, spin-polarised): 2.1 min on 16 vCPUs (AMD EPYC).", "Together these used 2.4 vCPU-hours."]}}